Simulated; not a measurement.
{"property": "formation energy and charge levels of a defect in a 2D semiconductor or insulator", "host": "monolayer MoS₂ (2H)", "formula": "MoS2", "defect": "Sb on a site of Mo beside an adatom of H", "symbol": "Sb_Mo–H_ad", "series": ["Atoms on a site of Mo, beside an adatom of H, in monolayer MoS₂, with what is put in changing", "Monolayers with Sb on the site of a cation beside H as an adatom, with the host changing"], "method": "Plane-wave PAW DFT in our DFT code, on a free-standing monolayer that repeats only in its plane, with no symmetry and no vibrations. r²SCAN+rVV10 made 112 rough relaxations in a cell of 48 sites at one k-point, from different sites, remade bonds, random moves and net spins, and from the lowest neutral shapes among 120 relaxations in a learned potential. The search had no starts from the learned potential PET-MAD. In 3,051 other cases its starts gave a neutral form over 0.1 eV (4% of a typical gap) below the other first starts' in 1.0%, and such a form of another defect in 2.4%. That test covered only neutral states. r²SCAN+rVV10 relaxed the lowest few at each charge in the main cell of 108 sites at Γ, and HSE06, which has no dispersion here, relaxed the lowest few of those, and each charge's shape at the next. r²SCAN+rVV10 also tried HSE06's lowest. rev-vdW-DF2 relaxed only r²SCAN+rVV10's lowest, or failing that HSE06's. Each of these three functionals has its own lattice, which is held. Forces were brought under 0.025 eV/Å. The charges from −2 to +2 were tried. The screened hybrid is a single point on HSE06's structure. It is r²SCAN with a share of exact exchange that follows the sheet's calculated screening, from 6% at short range to 100% at long range. Spin–orbit coupling is only in the values that name it, which are single points with any moment along the normal. Each listed charge's lowest state in the main cell was tested by our DFT code's search for lower electronic states. A charged cell is corrected to a lone defect by our own form of the dielectric-slab correction (after Komsa and others, Phys. Rev. X 4, 031044), with r²SCAN+rVV10's static polarisabilities and the far atoms' potentials.", "lab_check_and_known_error": "This kind missed its lab check for levels, sites and ionisation energies, and passed it for the type of doping. The levels were measured by tunnelling in Mo and W dichalcogenides on substrates, while these sheets are free, and are themselves uncertain by 0.1 to 0.35 eV. With spin–orbit shifts added, HSE06's one-electron levels missed 21 measured depths by 0.30 eV on average (14% of the gap, against a mark of 10%), mostly by being shallower, and ordered 87% of clearly different pairs rightly. Its charge transition levels missed 12 by 0.29 eV (15%), the screened hybrid's by 0.27 (14%), and both ordered only 55% rightly. HSE06 had the measured type of doping in 24 of 26 cases, and the site, shape or spin in 10 of 14, some of them measured on thicker crystals, and two hosts' ionisation energies missed by 3% on average. Before doubtful measurements were set aside those were 25 of 29, 10 of 15 and, for three hosts, 6%. No formation energy was checked against a measurement. In r²SCAN+rVV10, and mostly in Mo and W dichalcogenides, a cell about twice as large moved formation energies and levels by 0.02 eV on average (under 1% of the mean energy or gap), though a shallow carrier's can move by 0.2. In that functional VASP repeated 49 formation energies to 0.02 eV on average (0.7% of their mean size), and 99 levels to under 0.01 eV (0.3% of the gap). In 59 cases from across this kind, a search with three times the starts found an HSE06 state that was over 0.1 eV lower (4% of a typical gap) at 10 of 195 charges, by up to 0.85 eV, though at none in a Mo or W dichalcogenide.", "definitions": "A defect counts as named while its guests stay near their sites and no other atom leaves its own by most of a bond. Other defects of the same atoms, such as swaps, weren't searched in full. Charge transition levels are thermodynamic, between the lowest shapes and spins found at each charge, and include the weakly screened energy of charging a sheet in vacuum. Of the band gaps, only the screened hybrid's and G₀W₀'s have that energy too, so a level just beyond another method's edge (a negative depth) can be inside a free sheet's gap. The screened hybrid's depths can be a few tenths of an eV too large, as its gap is mostly wider than G₀W₀'s and lacks spin–orbit coupling. A substrate or a dielectric would narrow the gap, and make donors and acceptors shallower. A carrier spreads over the cell if its mean weight on the outer half of the atoms is over 60% of that on all. A charge that is only such a carrier isn't counted, and a method that doesn't hold a charge has no value for its levels. A defect that is positive at mid-gap acts as a donor, and one that is negative as an acceptor, while a neutral one may still be a deep trap. There two charges are given where a level lies within 0.1 eV, and a neutral defect's spread carrier counts as given up. The screening length is 2π times the in-plane polarisability. One-electron levels are Kohn–Sham eigenvalues above that method's valence band, aligned by the far atoms with no charge correction. They're among the ten bands on either side of the last filled one, less those that spread over the cell. Without spin or spin–orbit coupling each holds two electrons. HSE06's solid reservoirs have r²SCAN+rVV10's cells, which are scaled to its own minimum unless they hold layers, chains or molecules. In a limit that is rich in one of the host's elements, the monolayer sets the other's, and no further compound is considered. A method in which the monolayer is unstable against its elements has no such limits. Heights count from the bent sheet, and nearest atoms are in Å from the defect's middle, with z along the normal. Moments are Hirshfeld's. A small v is a vacancy.", "notes": ["In HSE06 the level to the charge +2 lies well inside the valence band, and isn't listed."], "host_values": {"lattice_constants_Å": {"HSE06": [3.15], "r²SCAN+rVV10": [3.172], "rev-vdW-DF2": [3.17]}, "bonds_in_HSE06_Å": {"Mo–S": [2.39]}, "band_gap_eV": {"HSE06": 2.22, "screened hybrid": 2.75, "r²SCAN+rVV10": 1.77, "rev-vdW-DF2": 1.73, "r²SCAN+rVV10 with spin–orbit coupling": 1.73, "G₀W₀ from r²SCAN, on HSE06's structure": 2.49}, "valence_band_from_the_vacuum_eV": {"HSE06": -6.38, "screened hybrid": -6.66, "r²SCAN+rVV10": -6.16, "rev-vdW-DF2": -6.16, "r²SCAN+rVV10 with spin–orbit coupling": -6.12}, "static_screening_length_in_r²SCAN+rVV10_Å": 42.2, "formation_energy_eV_per_formula_unit": {"HSE06": -2.92, "r²SCAN+rVV10": -2.78, "rev-vdW-DF2": -2.68}}, "formation_energy_when_neutral_eV": {"from solid Sb (R-3m), H₂ gas and bcc Mo": {"HSE06": 5.96, "r²SCAN+rVV10": 5.66, "rev-vdW-DF2": 5.67}, "on the two limits": "They are lower bounds, since a guest's own compounds with the host's elements may form first, which can raise them by several eV.", "Mo-rich, with Sb from solid Sb (R-3m) and H from H₂ gas": {"HSE06": 5.96, "r²SCAN+rVV10": 5.66, "rev-vdW-DF2": 5.67}, "S-rich, with Sb from solid Sb (R-3m) and H from H₂ gas": {"HSE06": 3.04, "r²SCAN+rVV10": 2.89, "rev-vdW-DF2": 2.99}}, "energy_to_part_it_into_its_two_neutral_defects_eV": {"HSE06": 1.76, "r²SCAN+rVV10": 1.69, "rev-vdW-DF2": 1.65}, "charge_with_the_Fermi_level_at_mid_gap": {"HSE06": "0", "screened hybrid": "0", "r²SCAN+rVV10": "0", "rev-vdW-DF2": "0"}, "charges_stable_within_the_gap": {"HSE06": [1, 0, -1], "screened hybrid": [1, 0, -1]}, "charge_transition_levels": [{"transition": "(+1/0)", "from_the_vacuum_eV": {"HSE06": -6.11, "screened hybrid": -6.08, "r²SCAN+rVV10": -6.08, "rev-vdW-DF2": -6.12, "r²SCAN+rVV10 with spin–orbit coupling": -6.07}, "above_the_valence_band_eV": {"HSE06": 0.27, "screened hybrid": 0.58, "r²SCAN+rVV10": 0.08, "rev-vdW-DF2": 0.04, "r²SCAN+rVV10 with spin–orbit coupling": 0.05}, "below_the_conduction_band_eV": {"HSE06": 1.95, "screened hybrid": 2.18, "r²SCAN+rVV10": 1.68, "rev-vdW-DF2": 1.69, "r²SCAN+rVV10 with spin–orbit coupling": 1.68}}, {"transition": "(0/-1)", "from_the_vacuum_eV": {"HSE06": -4.58, "screened hybrid": -4.61, "r²SCAN+rVV10": -4.63, "rev-vdW-DF2": -4.79, "r²SCAN+rVV10 with spin–orbit coupling": -4.63}, "above_the_valence_band_eV": {"HSE06": 1.8, "screened hybrid": 2.05, "r²SCAN+rVV10": 1.53, "rev-vdW-DF2": 1.37, "r²SCAN+rVV10 with spin–orbit coupling": 1.5}, "below_the_conduction_band_eV": {"HSE06": 0.43, "screened hybrid": 0.7, "r²SCAN+rVV10": 0.24, "rev-vdW-DF2": 0.36, "r²SCAN+rVV10 with spin–orbit coupling": 0.23}}, {"transition": "(-1/-2)", "from_the_vacuum_eV": {"HSE06": -3.83, "screened hybrid": -3.84, "r²SCAN+rVV10": -3.87, "rev-vdW-DF2": -4.01, "r²SCAN+rVV10 with spin–orbit coupling": -3.86}, "above_the_valence_band_eV": {"HSE06": 2.54, "screened hybrid": 2.82, "r²SCAN+rVV10": 2.29, "rev-vdW-DF2": 2.15, "r²SCAN+rVV10 with spin–orbit coupling": 2.26}, "below_the_conduction_band_eV": {"HSE06": -0.32, "screened hybrid": -0.06, "r²SCAN+rVV10": -0.53, "rev-vdW-DF2": -0.42, "r²SCAN+rVV10 with spin–orbit coupling": -0.53}}], "agreement_of_the_methods": "HSE06, r²SCAN+rVV10 and rev-vdW-DF2 agree on the sign of the formation energy from the elements, and span 0.30 eV, or 5% of the largest. HSE06, screened hybrid, r²SCAN+rVV10 and rev-vdW-DF2 agree on its charge at mid-gap. From the vacuum, the 4 functionals' (+1/0) levels span 0.04 eV, or 2% of HSE06's gap. From the vacuum, the 4 functionals' (0/-1) levels span 0.21 eV, or 9% of HSE06's gap. From the vacuum, the 4 functionals' (-1/-2) levels span 0.18 eV, or 8% of HSE06's gap.", "states": [{"charge": 1, "method": "HSE06", "net_spin_μB": 1, "structure": "One Sb lies 0.29 Å along the normal and 0.47 Å sideways from a site of Mo, with 5 S at 2.42 (×2), 2.45, 2.48 and 2.50 Å and 4 Mo at 2.87 (×2), 3.32 and 3.37 Å. From it, that site's other neighbours are 1 S at 3.15 Å. One H lies 1.18 Å beyond the sheet's outer plane of atoms, leaning from its nearest atom, with 1 S at 1.35 Å. The Sb and the H are 4.47 Å apart.", "largest_moments_μB": ["Mo 0.45", "Mo 0.30", "Mo 0.06", "Mo 0.06"], "Bader_charges_e": ["Sb +1.43", "H +0.04"], "one_electron_levels_in_the_gap_eV": {"HSE06": ["0.21: up, filled, 67% on Mo, 30% on S", "1.76: up, empty, 63% on S, 22% on Mo, 14% on Sb", "1.89: up, empty, 68% on Mo, 30% on S", "0.22: down, filled, 65% on Mo, 31% on S", "0.91: down, empty, 65% on Mo, 31% on S", "1.83: down, empty, 63% on S, 24% on Mo, 13% on Sb"], "r²SCAN+rVV10 with spin–orbit coupling": ["0.12: filled", "0.17: filled", "0.44: empty", "1.24: empty", "1.30: empty", "1.51: empty", "1.71: empty"]}, "charge_correction_eV": 0.81, "nearest_atoms": ["Sb 1.38 0.83 -0.32", "H -1.38 -0.83 2.78", "S -0.70 -0.44 1.68", "S -0.60 -0.39 -1.27", "S 2.57 -0.43 1.41", "S 2.75 -0.56 -1.75", "S 0.92 2.71 -1.77", "S 0.95 2.52 1.44", "S -2.22 -3.17 1.63", "S -3.84 -0.37 1.64", "Mo 2.63 3.40 -0.11", "Mo 4.23 0.57 -0.11", "Mo -2.30 0.54 0.11", "Mo -0.65 -2.30 0.10", "Mo 2.62 -2.30 -0.06", "Mo -0.64 3.45 -0.05", "S 4.20 2.42 -1.64", "S 1.03 -3.14 1.55", "S -2.16 2.44 1.56", "S 4.15 2.39 1.45"], "next_states_found": [{"higher_by_eV": {"HSE06": 0.2}, "net_spin_μB": 1, "structure": "One Sb lies 0.36 Å along the normal and 0.48 Å sideways from a site of Mo, with 5 S at 2.41 (×2), 2.48 (×2) and 2.51 Å and 4 Mo at 2.87 (×2), 3.33 and 3.37 Å. From it, that site's other neighbours are 1 S at 3.51 Å. One H lies 1.79 Å along the normal and 0.84 Å sideways from a site of Mo, with 1 S at 1.35 Å. The sheet bends by 0.1 Å across the cell. The Sb and the H are 2.58 Å apart."}]}, {"charge": 0, "method": "HSE06", "net_spin_μB": 0, "structure": "One Sb lies 0.25 Å along the normal and 0.47 Å sideways from a site of Mo, with 5 S at 2.42 (×2), 2.45 (×2) and 2.48 Å and 4 Mo at 2.88 (×2) and 3.34 (×2) Å. From it, that site's other neighbours are 1 S at 3.10 Å. One H lies 1.16 Å beyond the sheet's outer plane of atoms, leaning from its nearest atom, with 1 S at 1.35 Å. The Sb and the H are 4.42 Å apart.", "Bader_charges_e": ["Sb +1.48", "H +0.03"], "one_electron_levels_in_the_gap_eV": {"HSE06": ["0.23: filled, 65% on Mo, 30% on S", "0.38: filled, 68% on Mo, 31% on S", "1.92: empty, 63% on S, 24% on Mo, 13% on Sb"], "r²SCAN+rVV10 with spin–orbit coupling": ["0.19 (×2): filled", "0.35 (×2): filled", "1.39 (×2): empty"]}, "nearest_atoms": ["Sb 1.39 0.80 -0.28", "H -1.39 -0.80 2.76", "S -0.70 -0.40 1.67", "S -0.59 -0.34 -1.26", "S 0.93 2.49 1.44", "S 2.62 -0.44 1.44", "S 0.90 2.67 -1.74", "S 2.77 -0.55 -1.74", "S -2.22 -3.14 1.62", "S -3.84 -0.35 1.62", "Mo 4.25 0.56 -0.09", "Mo 2.61 3.40 -0.09", "Mo -2.29 0.58 0.10", "Mo -0.64 -2.28 0.10", "Mo -0.68 3.42 -0.05", "Mo 2.62 -2.30 -0.05", "S 4.18 2.41 -1.63", "S 1.03 -3.12 1.56", "S -2.19 2.45 1.56", "S 4.14 2.39 1.46"], "next_states_found": [{"higher_by_eV": {"HSE06": 0.22}, "net_spin_μB": 0, "structure": "One Sb lies 0.33 Å along the normal and 0.47 Å sideways from a site of Mo, with 5 S at 2.41 (×2), 2.46 and 2.48 (×2) Å and 4 Mo at 2.88 (×2) and 3.34 (×2) Å. From it, that site's other neighbours are 1 S at 3.44 Å. One H lies 1.81 Å along the normal and 0.81 Å sideways from a site of Mo, with 1 S at 1.35 Å. The Sb and the H are 2.52 Å apart."}]}, {"charge": -1, "method": "HSE06", "net_spin_μB": 1, "structure": "One Sb lies 0.21 Å along the normal and 0.24 Å sideways from a site of Mo, with 6 S at 2.45 (×2), 2.56 (×2), 2.58 and 2.88 Å and 6 Mo at 3.05 (×2), 3.29 (×2) and 3.49 (×2) Å. One H lies 1.08 Å beyond the sheet's outer plane of atoms, leaning from its nearest atom, with 1 S at 1.35 Å. The Sb and the H are 4.21 Å apart.", "largest_moments_μB": ["S 0.21", "S 0.17", "S 0.17", "Sb 0.14", "Mo 0.07", "Mo 0.06", "S 0.05"], "Bader_charges_e": ["Sb +1.38", "H +0.01"], "one_electron_levels_in_the_gap_eV": {"HSE06": ["0.23: up, filled, 58% on Mo, 37% on S", "0.41: up, filled, 67% on Mo, 26% on S, 6% on Sb", "0.47: up, filled, 65% on Mo, 33% on S", "0.96: up, filled, 69% on S, 16% on Mo, 13% on Sb", "0.37: down, filled, 56% on Mo, 40% on S", "0.45: down, filled, 68% on Mo, 26% on S, 6% on Sb", "0.59: down, filled, 64% on Mo, 34% on S", "1.76: down, empty, 68% on S, 17% on Mo, 13% on Sb"], "r²SCAN+rVV10 with spin–orbit coupling": ["0.18: filled", "0.29: filled", "0.37: filled", "0.41: filled", "0.46: filled", "0.55: filled", "0.89: filled", "1.29: empty"]}, "charge_correction_eV": 0.71, "nearest_atoms": ["Sb 1.34 0.77 -0.22", "H -1.34 -0.77 2.64", "S -0.55 -0.32 1.64", "S 2.91 -0.41 -1.69", "S 1.09 2.73 -1.68", "S 1.12 2.64 1.52", "S 2.84 -0.35 1.52", "S -0.59 -0.34 -1.51", "S -2.07 -3.04 1.58", "S -3.67 -0.27 1.58", "Mo 4.39 0.64 -0.05", "Mo 2.75 3.49 -0.05", "Mo -0.50 -2.17 0.04", "Mo -2.13 0.66 0.04", "Mo -0.50 3.50 -0.02", "Mo 2.77 -2.18 -0.02", "S 1.16 -3.00 1.54", "S -2.03 2.51 1.54", "S 4.30 2.49 -1.57"], "next_states_found": [{"higher_by_eV": {"HSE06": 0.19}, "net_spin_μB": 1, "structure": "One Sb lies 0.30 Å along the normal and 0.15 Å sideways from a site of Mo, with 5 S at 2.44 (×2), 2.50 and 2.61 (×2) Å and 6 Mo at 3.14 (×2), 3.28 (×2) and 3.41 (×2) Å. From it, that site's other neighbours are 1 S at 3.11 Å. One H lies 1.94 Å along the normal and 0.79 Å sideways from a site of Mo, with 1 S at 1.36 Å. The Sb and the H are 2.45 Å apart."}]}, {"charge": -2, "method": "HSE06", "net_spin_μB": 0, "structure": "One Sb lies 0.23 Å along the normal and 0.07 Å sideways from a site of Mo, with 6 S at 2.48 (×2), 2.59, 2.70 (×2) and 2.78 Å and 6 Mo at 3.19 (×2), 3.27 (×2) and 3.33 (×2) Å. One H lies 1.05 Å beyond the sheet's outer plane of atoms, leaning from its nearest atom, with 1 S at 1.36 Å. The Sb and the H are 4.13 Å apart.", "Bader_charges_e": ["Sb +1.30", "H -0.02"], "one_electron_levels_in_the_gap_eV": {"HSE06": ["0.41: filled, 52% on Mo, 43% on S", "0.66: filled, 66% on Mo, 26% on S, 8% on Sb", "0.71: filled, 60% on Mo, 38% on S", "1.17: filled, 65% on S, 23% on Mo, 10% on Sb"], "r²SCAN+rVV10 with spin–orbit coupling": ["0.41 (×2): filled", "0.59 (×2): filled", "0.67 (×2): filled", "1.08 (×2): filled"]}, "charge_correction_eV": 3.01, "nearest_atoms": ["Sb 1.30 0.75 -0.24", "H -1.30 -0.75 2.60", "S -0.45 -0.26 1.66", "S 1.21 2.77 -1.67", "S 3.01 -0.34 -1.67", "S -1.96 -2.97 1.56", "S -3.55 -0.21 1.56", "S 1.23 2.74 1.58", "S 2.99 -0.30 1.58", "S -0.56 -0.32 -1.67", "Mo -0.40 -2.09 0.01", "Mo -2.01 0.70 0.01", "Mo 2.85 3.54 -0.02", "Mo 4.49 0.70 -0.02", "Mo -0.38 3.55 -0.01", "Mo 2.89 -2.10 -0.01", "S 1.26 -2.92 1.53", "S -1.90 2.55 1.53", "Mo -3.52 -2.03 0.01"], "next_states_found": [{"higher_by_eV": {"HSE06": 0.14}, "net_spin_μB": 0, "structure": "One Sb lies 0.36 Å along the normal from a site of Mo, with 5 S at 2.47 (×2), 2.51 and 2.77 (×2) Å and 6 Mo at 3.23 (×2), 3.27 (×2) and 3.29 (×2) Å. From it, that site's other neighbours are 1 S at 3.01 Å. One H lies 1.93 Å along the normal and 0.74 Å sideways from a site of Mo, with 1 S at 1.38 Å. The Sb and the H are 2.42 Å apart."}]}], "lowest_neutral_shapes_of_the_search": [{"method": "r²SCAN+rVV10, roughly, in the small cell", "above_the_lowest_eV": 0.0, "net_spin_μB": 0, "structure": "One Sb lies 0.26 Å along the normal and 0.46 Å sideways from a site of Mo, with 5 S at 2.43 (×2), 2.47 (×2) and 2.51 Å and 4 Mo at 2.89 (×2) and 3.34 (×2) Å. From it, that site's other neighbours are 1 S at 3.12 Å. One H lies 1.17 Å beyond the sheet's outer plane of atoms, leaning from its nearest atom, with 1 S at 1.35 Å. The Sb and the H are 4.45 Å apart."}, {"method": "r²SCAN+rVV10, roughly, in the small cell", "above_the_lowest_eV": 0.13, "net_spin_μB": 0, "structure": "One Sb lies 0.32 Å along the normal and 0.48 Å sideways from a site of Mo, with 5 S at 2.42 (×2), 2.47 and 2.50 (×2) Å and 4 Mo at 2.87 (×2), 3.34 and 3.36 Å. From it, that site's other neighbours are 1 S at 3.46 Å. One H lies 1.81 Å along the normal and 0.83 Å sideways from a site of Mo, with 1 S at 1.35 Å. The Sb and the H are 2.52 Å apart."}, {"method": "r²SCAN+rVV10, roughly, in the small cell", "above_the_lowest_eV": 0.97, "net_spin_μB": 0, "structure": "One Sb lies on a site of Mo, with 6 S at 2.49 (×3), 2.51 and 2.53 (×2) Å and 6 Mo at 3.23, 3.25 (×2), 3.28 and 3.31 (×2) Å. One H lies 0.30 Å beyond the sheet's outer plane of atoms, with 1 S at 1.45 Å and 1 Mo at 1.92 Å. The Sb and the H are 3.82 Å apart."}], "run_times": ["r²SCAN+rVV10 single point in our DFT code (48 atoms): 16 s on 4 vCPUs (AMD EPYC).", "r²SCAN+rVV10 rough relaxations of the search, up to eight in turn, in our DFT code, 16 runs (49 atoms): 160 to 969 s each on 4 vCPUs (AMD EPYC 9755).", "relaxations with a learned potential, and not DFT (49 atoms): 3 s on one shared H100.", "r²SCAN+rVV10 single point in our DFT code, 7 runs (108 to 109 atoms): 28 to 138 s each on 16 vCPUs (AMD EPYC, AMD EPYC 9755).", "r²SCAN+rVV10 relaxation in our DFT code, 12 runs (109 atoms): 90 to 285 s each on 16 vCPUs (AMD EPYC 9755, Intel Xeon 6975P-C).", "HSE06 single point in our DFT code (108 atoms): 13 s on one H200.", "HSE06 relaxation in our DFT code, 16 runs (109 atoms): 14 to 37 s each on one H100.", "HSE06 search for a lower electronic state in our DFT code, 5 runs (109 atoms): 46 to 60 s each on one H100.", "r²SCAN+rVV10 search for a lower electronic state in our DFT code, 5 runs (109 atoms): 340 to 567 s each on 16 vCPUs (AMD EPYC 9755).", "screened hybrid single point in our DFT code (108 atoms): 24 s on one H200.", "screened hybrid single point with a search for a lower electronic state in our DFT code, 5 runs (109 atoms): 40 to 130 s each on one H100.", "rev-vdW-DF2 single point in our DFT code (108 atoms): 30 s on 16 vCPUs (AMD EPYC).", "rev-vdW-DF2 relaxation with a search for a lower electronic state in our DFT code, 5 runs (109 atoms): 120 to 613 s each on 16 vCPUs (AMD EPYC 9755, Intel Xeon 6975P-C).", "r²SCAN+rVV10 spin–orbit single point in our DFT code (108 atoms): 11 s on one H200.", "r²SCAN+rVV10 spin–orbit single point with a search for a lower electronic state in our DFT code, 5 runs (109 atoms): 19 to 41 s each on one H100."]}